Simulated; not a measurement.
{"material": "ZrIn3", "space_group": "I4/mmm (139)", "method": "Plane-wave PAW DFT in our DFT code, on a perfect, fully ordered crystal, which may really be disordered, or stable only at another pressure or temperature. The main method, r²SCAN, relaxed it at 0 K within its space group, and searched its primitive cell for a lower electronic or magnetic state. Its Fermi surface is in r²SCAN, PBEsol, LAK (the meta-GGA of Lebeda, Aschebrock and Kümmel), HSE06 and r²SCAN with spin–orbit coupling, all from that structure and any moments, with no further search. Spin–orbit coupling is left out unless it's named. The interpolated bands were cut into sheets at a row of energies, for a thermal mean at 295 K, and Chambers's formula was summed over the electrons' semiclassical orbits on them, without magnetic breakdown. Except in any section on phonons, the scattering isn't calculated. Every state is assumed to have either the same mean free path λ or the same relaxation time, whose size then cancels from the weak-field Hall coefficient.", "definitions": "The Hall tensor R is that of E = (R B) × J, and is negative for electrons. Its mean is a third of its trace. The Hall density is 1/|eR|, from that mean, and counts the carriers only for a single round pocket. ρλ is the resistivity times an equal path, and its mean is that of the mean conductivity. The Hall mobility is the size of the mean R over the mean resistivity, so in an anisotropic metal it mixes directions. It's left out where the anisotropy is extreme, or puts it above the mobility for every choice of axes. The ballistic conductance is per area of the named plane. x lies along a, y in the plane of a and b, and z at right angles to both.", "tests": "Our tests, as shares of a Hall tensor's largest component (or of 0.5e-10 m³/C, if that is more), for assumed scattering: in the main method, finer meshes and sheets moved about 4,000 metals' tensors at 0 K by a median 0.3%, about one in 100 by over 10%, and the worst by 56%. Our own sum over the triangles stands in for the orbits where the usual sheets failed, where ρλ differs over tenfold between directions, or where the tensors at 0 and 295 K lie very far apart. In PBEsol, VASP with BoltzTraP2 repeated 131 cells of up to 8 atoms within a median 2.5% for equal paths and 5% for equal times, though a tenth were over about 20% off, and the worst 73%. The finer settings moved the mean transverse magnetoresistance at 100 T nm by a median 0.3% of itself and up to 20%, where it's over 0.001%. HSE06's k-mesh is twice as coarse as the others', and neither it nor the phonons' meshes were tested.", "lab_check": "Our Hall coefficients missed their lab check, which was fixed beforehand for equal paths. In 15 nonmagnetic compounds at room temperature, two of them silicides and none an aluminide, the main method's differed from the measured ones by a median 59%, with one sign wrong, and 5 of 14 elements' signs were wrong too. For equal times the compounds' differed by 57%, with no sign wrong. With the phonons' own scattering they differed by 39%, with no sign wrong, in the 14 that gave a value. Most of the measurements are of films or were read off figures, and three doubtful ones were left out. Other studies of three of our worst misses, which we looked for only afterwards, differ from those used by up to tenfold and lie nearer to ours, so these figures may overstate our errors up to twofold.", "series": ["The In–Zr system: Hall coefficients", "Crystals in I4/mmm with 2 Zr and 2+2+2 X in the primitive cell: Hall coefficients"], "doubts": ["Some of these results are doubtful; see the notes after them."], "with_the_phonons'_scattering": {"method": "The linearised Boltzmann equation was solved at 295 K, at each functional's own 0 K lattice and without spin–orbit coupling, with harmonic phonons and their couplings from density-functional perturbation theory. It leaves out thermal expansion, anharmonicity, defects and all other scattering. The mean free path is ρλ over the resistivity, averaged over three axes.", "by_method": {"r²SCAN": {"Hall_coefficient_1e-10_m3_C": {"field along a": -4.52, "field along c": -2.02, "mean": -3.69}, "resistivity_uohm_cm": {"along a": 12.8, "along c": 32.7, "mean": 16.1}, "mean_free_path_nm": 13.7, "Hall_mobility_cm2_V_s": 23.0, "cell_lengths_A": [4.324, 4.324, 19.076]}}, "the_resistivity's_lab_check": "This method missed its lab check. At room temperature the main method differed from the measured phonon-limited resistivities of 10 compounds by a factor of 1.6 on average (7 too low). Studies of one compound can differ by 70%. It differed from 16 less certain values, most of which include defects' resistance, by a factor of 1.9 on average (15 too low)."}, "Hall_coefficient_at_295_K_for_assumed_scattering_1e-10_m3_C": {"r²SCAN": {"equal_mean_free_paths": {"field along a": -1.4, "field along c": -1.25, "mean": -1.35}, "equal_relaxation_times": {"field along a": -6.51, "field along c": -3.68, "mean": -5.57}}, "PBEsol": {"equal_mean_free_paths": {"field along a": -1.67, "field along c": -0.698, "mean": -1.35}, "equal_relaxation_times": {"field along a": -7.31, "field along c": -4.29, "mean": -6.3}}, "LAK": {"equal_mean_free_paths": {"field along a": 0.32, "field along c": -0.335, "mean": 0.102}, "equal_relaxation_times": {"field along a": -5.3, "field along c": -2.55, "mean": -4.38}}, "HSE06": {"equal_mean_free_paths": {"field along a": -1.36, "field along c": -1.17, "mean": -1.3}, "equal_relaxation_times": {"field along a": -5.8, "field along c": -3.19, "mean": -4.93}}, "r²SCAN with spin–orbit coupling": {"equal_mean_free_paths": {"field along a": -1.31, "field along c": -0.83, "mean": -1.15}, "equal_relaxation_times": {"field along a": -7.24, "field along c": -3.98, "mean": -6.16}}}, "its_mean_for_equal_paths": {"sign": "The methods disagree on its sign.", "range_across_methods_1e-10_m3_C": 1.45, "as_percent_of_their_mean_size": 140.0, "equal_times_give_the_opposite_sign_in": ["LAK"]}, "from_that_mean": {"r²SCAN": {"sign": "as of electrons", "Hall_density_1e22_per_cm3": 4.62, "Hall_density_per_atom": 1.03, "Hall_mobility_for_each_nm_of_path_cm2_V_s": 0.602}, "PBEsol": {"sign": "as of electrons", "Hall_density_1e22_per_cm3": 4.63, "Hall_density_per_atom": 1.03, "Hall_mobility_for_each_nm_of_path_cm2_V_s": 0.614}, "HSE06": {"sign": "as of electrons", "Hall_density_1e22_per_cm3": 4.81, "Hall_density_per_atom": 1.07, "Hall_mobility_for_each_nm_of_path_cm2_V_s": 0.573}, "r²SCAN with spin–orbit coupling": {"sign": "as of electrons", "Hall_density_1e22_per_cm3": 5.41, "Hall_density_per_atom": 1.21, "Hall_mobility_for_each_nm_of_path_cm2_V_s": 0.506}}, "by_band_in_r²SCAN_for_equal_paths": {"about": "The bands near the Fermi level, upwards in energy, but for those with next to no part. Two that a screw axis sticks together on a face of the zone count as one.", "bands": [{"percent_of_the_conductivity": 8.6, "part_of_the_mean_Hall_coefficient_1e-10_m3_C": 2.05}, {"percent_of_the_conductivity": 59.6, "part_of_the_mean_Hall_coefficient_1e-10_m3_C": -1.67}, {"percent_of_the_conductivity": 31.8, "part_of_the_mean_Hall_coefficient_1e-10_m3_C": -1.73}]}, "magnetoresistance": {"about": "The rise of the resistivity in a field, in % and to no finer than 0.001, for equal paths. It depends only on the field times the path. A mean is over fields and currents along x, y and z. These values have no lab check.", "transverse_mean": {"r²SCAN": {"100 T nm": 1.6, "1000 T nm": 48.0}, "PBEsol": {"100 T nm": 1.9, "1000 T nm": 51.0}, "LAK": {"100 T nm": 1.4, "1000 T nm": 45.0}, "HSE06": {"100 T nm": 1.5, "1000 T nm": 46.0}, "r²SCAN with spin–orbit coupling": {"100 T nm": 1.4, "1000 T nm": 47.0}}, "longitudinal_mean": {"r²SCAN": {"100 T nm": 1.0, "1000 T nm": 26.0}, "PBEsol": {"100 T nm": 1.1, "1000 T nm": 26.0}, "LAK": {"100 T nm": 0.96, "1000 T nm": 27.0}, "HSE06": {"100 T nm": 0.96, "1000 T nm": 25.0}, "r²SCAN with spin–orbit coupling": {"100 T nm": 0.9, "1000 T nm": 26.0}}, "in_r²SCAN_at_100_T_nm": {"field along x": {"current along x": 0.78, "current along y": 1.1, "current along z": 2.4}, "field along y": {"current along x": 1.1, "current along y": 0.78, "current along z": 2.4}, "field along z": {"current along x": 1.4, "current along y": 1.4, "current along z": 1.4}}}, "Fermi_surface": {"r²SCAN": {"rho_lambda_1e-16_ohm_m2": {"along a": 18.4, "along c": 40.5, "mean": 22.5}, "mean_speed_1e5_m_s": 7.71, "ballistic_conductance_1e15_S_m2": {"(001)": 0.239, "(100)": 0.375, "(110)": 0.38, "(101)": 0.371, "(111)": 0.377}}, "PBEsol": {"rho_lambda_1e-16_ohm_m2": {"along a": 18.0, "along c": 39.3, "mean": 21.9}, "mean_speed_1e5_m_s": 7.2, "ballistic_conductance_1e15_S_m2": {"(001)": 0.245, "(100)": 0.385, "(110)": 0.389, "(101)": 0.38, "(111)": 0.385}}, "LAK": {"rho_lambda_1e-16_ohm_m2": {"along a": 19.0, "along c": 43.3, "mean": 23.3}, "mean_speed_1e5_m_s": 7.86, "ballistic_conductance_1e15_S_m2": {"(001)": 0.227, "(100)": 0.362, "(110)": 0.367, "(101)": 0.358, "(111)": 0.364}}, "HSE06": {"rho_lambda_1e-16_ohm_m2": {"along a": 18.5, "along c": 41.5, "mean": 22.7}, "mean_speed_1e5_m_s": 8.6, "ballistic_conductance_1e15_S_m2": {"(001)": 0.235, "(100)": 0.372, "(110)": 0.377, "(101)": 0.368, "(111)": 0.374}}, "r²SCAN with spin–orbit coupling": {"rho_lambda_1e-16_ohm_m2": {"along a": 18.7, "along c": 40.8, "mean": 22.8}, "mean_speed_1e5_m_s": 7.65, "ballistic_conductance_1e15_S_m2": {"(001)": 0.236, "(100)": 0.369, "(110)": 0.374, "(101)": 0.365, "(111)": 0.371}}}, "at_0_K": {"Hall_coefficient_1e-10_m3_C": {"r²SCAN": {"equal_mean_free_paths": {"field along a": -1.95, "field along c": -0.331, "mean": -1.41}, "equal_relaxation_times": {"field along a": -6.47, "field along c": -3.49, "mean": -5.48}}}, "largest_change_of_a_component_with_finer_meshes_and_sheets_in_r²SCAN": {"equal_mean_free_paths": {"1e-10_m3_C": 0.005, "percent_of_the_largest_component": 0.2}, "equal_relaxation_times": {"1e-10_m3_C": 0.006, "percent_of_the_largest_component": 0.1}}}, "copper_calculated_likewise": {"Hall_coefficient_at_295_K_1e-10_m3_C": {"with_the_phonons'_scattering": {"r²SCAN": -0.399, "PBEsol": -0.389, "RPBE": -0.477}, "equal_mean_free_paths": {"r²SCAN": -0.357, "PBEsol": -0.358, "LAK": -0.35, "HSE06": -0.375}, "equal_relaxation_times": {"r²SCAN": -0.452, "PBEsol": -0.453, "LAK": -0.444, "HSE06": -0.472}}, "transverse_magnetoresistance_at_100_T_nm_percent": {"r²SCAN": 0.027, "PBEsol": 0.027, "LAK": 0.027, "HSE06": 0.028}}, "structure_in_r²SCAN": {"conventional_cell": {"lengths_A": [4.3243, 4.3243, 19.0758], "angles_deg": [90.0, 90.0, 90.0]}, "primitive_vectors_A": [[-2.1621, 2.1621, 9.5379], [2.1621, -2.1621, 9.5379], [2.1621, 2.1621, -9.5379]], "fractional_sites": [["Zr", 0.1189, 0.1189, 0.0], ["Zr", 0.8811, 0.8811, 0.0], ["In", 0.5, 0.0, 0.5], ["In", 0.0, 0.5, 0.5], ["In", 0.75, 0.25, 0.5], ["In", 0.25, 0.75, 0.5], ["In", 0.3763, 0.3763, 0.0], ["In", 0.6237, 0.6237, 0.0]]}, "notes_on_the_results": {"doubts": ["In HSE06 the program warned of a possible lower state, with a gap or unpaired spins, though true metals can get that warning too. None was searched for.", "In r²SCAN its bands' parts of the mean Hall coefficient for equal paths nearly cancel, so unequal scattering could change even its sign.", "In r²SCAN its ρλ differs 2.2-fold between directions, so a polycrystal's Hall coefficient can lie far from this mean."]}, "run_times": ["r²SCAN relaxation of the crystal, with a search for lower electronic states, in our DFT code (8 atoms): 1,189 s on 32 vCPUs (Intel Xeon).", "r²SCAN Fermi sheets at 295 K, with their orbits in a magnetic field, in our DFT code (8 atoms): 209 s on 16 vCPUs (AMD EPYC).", "r²SCAN Fermi sheets at 0 K, with their orbits in a magnetic field, in our DFT code, 2 runs (8 atoms): 26 to 89 s each on 16 vCPUs (AMD EPYC).", "PBEsol Fermi sheets at 295 K, with their orbits in a magnetic field, in our DFT code (8 atoms): 303 s on 16 vCPUs (Intel Xeon).", "LAK Fermi sheets at 295 K, with their orbits in a magnetic field, in our DFT code (8 atoms): 94 s on 16 vCPUs (Intel Xeon).", "HSE06 Fermi sheets at 295 K, with their orbits in a magnetic field, in our DFT code (8 atoms): 435 s on 16 vCPUs (Intel Xeon).", "r²SCAN with spin–orbit coupling Fermi sheets at 295 K, with their orbits in a magnetic field, in our DFT code (8 atoms): 283 s on 16 vCPUs (AMD EPYC 9755).", "r²SCAN phonons and their Hall coefficient, in our DFT code (8 atoms): 2,760 s on 32 vCPUs (AMD EPYC)."]}